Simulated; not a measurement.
{"fragment": "CHCH(CH)O", "formula": "C3H3O", "face": "Rh(100)", "about": "Part of a network of reactions for the thermal atomic layer deposition of Rh on itself. The slab was cut from the crystal at rev-vdW-DF2's lattice (a = 3.811 Å), and is 7.6 Å thick, with its lowest 60% of atoms held. In rev-vdW-DF2 its surface energy is 14% above that of the lowest face that was tried, (111). In rev-vdW-DF2's tests of this slab with Cl, CO and an adatom, a finer k-mesh than the energies' moved an energy of adsorption by up to 0.01 eV (0.6%), a wider cell (where the site was the same) by 0.007 eV (0.4%), and more held layers by 0.02 eV (1.1%), where the percentages are of those energies' mean size.", "method": "Plane-wave PAW DFT. rev-vdW-DF2 made the structures and vibrations, from starts that learned potentials proposed, and r²SCAN+rVV10, optB88-vdW and RPBE are single points on those structures. optB88-vdW is close kin to rev-vdW-DF2, so their agreement shows little, and RPBE has no dispersion, so it binds large fragments too weakly. A star marks what is adsorbed. Each fragment is alone in its cell on a clean face, where a film that grows is crowded and rough. Energies are electronic, with no zero-point energy unless they say so. The slab is Rh80, with its lowest 48 atoms held, in a cell of 1.16 nm² by 25 Å, with a dipole correction. Its k-mesh is 2×2 shifted for structures and 3×3 for energies, which are extrapolated from a Gaussian smearing of 0.2 eV. Each energy had a search for lower electronic states. rev-vdW-DF2's also tested for a magnet, and the other methods have spin only where it found one. Free molecules and solids were relaxed in rev-vdW-DF2 too, in cells and meshes of their own, and each method has one cutoff for them and the slab. Atoms count as bonded within 1.22 times the sum of their covalent radii plus 0.1 Å, and hollows of different stacking aren't told apart. Wavenumbers are with the slab held still, so by the reduced mass the stretch of a bond to one of its atoms is too low, by up to about half where that atom is much the lighter.", "search": "The learned potential PET-MAD relaxed 112 starts, which were made by docking it at random sites. It then tried 64 changes to the lowest. Another learned potential relaxed 144 more starts. DFT relaxed 3 of the proposed structures.", "known_errors": ["Against 9 binding energies of H, O and small molecules on Ru, Rh and Ir, derived from measurements, the mean absolute error was 0.33 eV (29% of the mean size) in rev-vdW-DF2, 0.49 (43%) in r²SCAN+rVV10, 0.33 (29%) in optB88-vdW and 0.29 (25%) in RPBE. In rev-vdW-DF2, all of them were too strong. RPBE's error is mostly that of NH₃ and two alkanes, which it binds too weakly or not at all. In rev-vdW-DF2, 7 differences between them of over 0.2 eV (0.61 on average) were 25% off, and 100% had the right sign. So rev-vdW-DF2 missed our pass mark (0.2 eV and 25%, with differences under 50% off and 85% right in sign). Trends between faces are barely tested. No measured case had a halogen, a precursor or a large ligand, or was on Mo or a compound.", "A random 75 early fragments were searched again, about three times as hard and from another seed. In rev-vdW-DF2 that found a state over 0.1 eV lower (3% of a mean formation energy) in 6 of them, by at most 0.8 eV. The larger ones among them had had about 50 to 65 starts on PET-MAD, where later ones have 112."], "first_starts_that_became_something_else_on_PET-MAD": {"CHCH(C)O* + H*": 16, "CHCHCHO*": 13, "CHC(CH)O* + H*": 11, "cyclo[CH(O)CHCH]*": 5, "others": 17}, "formation_energy_eV": {"reaction": "3 CH4(g) + H2O(g) → CHCH(CH)O* + 5.5 H2(g)", "rev-vdW-DF2": 3.61, "r²SCAN+rVV10": 3.81, "optB88-vdW": 3.64, "RPBE": 5.21, "range": "1.60 eV, 39% of their mean size (0.20 eV without RPBE)", "signs": "agree"}, "in_rev-vdW-DF2": {"bonded": "C to 2 Rh (×2); O to 2 Rh", "bonds_to_the_slab_Å": {"C1–Rh(s)": [2.04, 2.04], "C5–Rh(s)": [1.99, 2.11], "O7–Rh(s)": [2.04, 2.1]}, "own_bonds_Å": {"C1–H2": 1.1, "C1–C3": 1.51, "C3–H4": 1.11, "C3–C5": 1.51, "C5–H6": 1.1, "C3–O7": 1.45}, "bader_charge_e": -0.75, "bader_charges_e": {"C1": -0.24, "H2": 0.06, "C3": 0.45, "H4": 0.04, "C5": -0.23, "H6": 0.05, "O7": -0.88}, "work_function_eV": {"clean": 5.37, "with_it": 4.97}, "d_band_centre_of_the_bonded_atoms_when_clean_eV": -1.69, "largest_move_of_a_slab_atom_Å": 0.23, "wavenumbers_cm-1": "191 234 346 363 419 470 508 543 646 716 731 825 902 971 1000 1128 1172 1230 2912 2959 2997", "poses_and_their_eV_above_it_on_the_structures_mesh": [["C to 2 Rh (×2); O to 2 Rh", 0.0], ["C to 2 Rh (×2); O to 2 Rh", 0.07], ["C to 2 Rh (×2); O to 1 Rh", 0.13]], "structure_Å": "C1 0.00 0.00 1.63; H2 -0.89 -0.05 2.27; C3 1.39 0.11 2.22; H4 1.51 0.21 3.31; C5 1.91 -1.19 1.63; H6 1.98 -2.01 2.36; O7 1.88 1.32 1.60; Rh(s) 0.33 1.41 0.19; Rh(s) 0.39 -1.40 0.19; Rh(s) 3.14 -1.34 0.07; Rh(s) 3.23 1.36 0.07"}, "run_times": ["a search for a fragment's poses with the learned potential PET-MAD (87 atoms): 877 s on 16 vCPUs (Intel Xeon).", "relaxations with a learned potential, and not DFT (87 atoms): 28 s on one shared H100.", "rev-vdW-DF2 relaxation of a slab, 4 runs (80 to 87 atoms): 67 to 85 s each on 16 vCPUs (AMD EPYC, Intel Xeon).", "rev-vdW-DF2 single point on a slab, with a search for lower electronic states, 3 runs (80 to 87 atoms): 36 to 1,435 s each on 16 vCPUs (AMD EPYC, Intel Xeon).", "r²SCAN+rVV10 single point on a slab, with a search for lower electronic states, 2 runs (80 to 87 atoms): 157 to 512 s each on 16 vCPUs (AMD EPYC, Intel Xeon).", "optB88-vdW single point on a slab, with a search for lower electronic states, 2 runs (80 to 87 atoms): 72 to 129 s each on 16 vCPUs (AMD EPYC, Intel Xeon).", "RPBE single point on a slab, with a search for lower electronic states, 2 runs (80 to 87 atoms): 117 to 153 s each on 16 vCPUs (Intel Xeon).", "rev-vdW-DF2 force constants of an adsorbate by finite differences in the DFT code, 2 runs (87 atoms): 510 to 1,546 s each on 16 vCPUs (Intel Xeon)."]}